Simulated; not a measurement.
{"formula": "CuV2O6", "space_group": "C2/m", "property": "band gap", "method": {"name": "HSE06, without phonons or spin–orbit coupling", "program": "dft", "known_error": "In our tests on nine magnetic oxides of copper, HSE06's gap was always wider than the measured one, by 1.4 eV on average."}, "notes": ["Whether the gap is direct is judged in the zone of the magnetic cell, which is twice as large as the crystal's primitive cell and folds its bands.", "Excitations within a partly filled d shell can absorb light far below this gap.", "The remaining notes are on the crystal's structure and ground state.", "r²SCAN can choose the wrong magnetic order, or give one to a crystal that really has none."], "caution": "The crystal's structure or ground state is in some doubt; see the notes after the results.", "structure": {"cell": {"a": 9.197, "b": 3.502, "c": 6.507, "beta": 109.03}, "sites": [["Cu", "2a", 0, 0, 0], ["V", "4i", 0.1985, 0, 0.6646], ["O", "4i", 0.0371, 0, 0.7337], ["O", "4i", 0.3034, 0, 0.4279], ["O", "4i", 0.3464, 0, 0.8919]], "relaxed_in": "r²SCAN", "starting_structure": "a calculated one from the Alexandria database"}, "values": {"band_gap_eV": 3.27, "gap_type": "indirect", "least_direct_gap_eV": 3.33, "sizes_of_the_largest_moments_within_atomic_spheres_μB": {"Cu": 0.76}}, "measured": ["Measured on CuV2O6 (triclinic, P-1): ordered moment 0.72 μB (for Cu, 0 K, powder neutron diffraction with NMR extrapolation).", "Measured on CuV2O6 (triclinic, P-1): ordered moment 0.7 μB (for Cu, 0 K, powder neutron diffraction with NMR extrapolation)."], "ground_state": {"method": "r²SCAN", "program": "dft", "energy_above_hull_meV_per_atom": 8, "band_gap_eV": 1.22, "magnetic_order": "antiferromagnetic"}, "notes_on_the_results": {"notes": ["The remaining notes are on the crystal's structure and ground state.", "The crystal lies 8 meV per atom above another structure of this formula, one from the Materials Project in space group P-1."]}, "run_times": {"this_property": ["HSE06 single point with band energies (18 atoms, 36 k-points, bands at 7 k-points, spin-polarised): 47 s on 16 vCPUs (AMD EPYC)."]}}